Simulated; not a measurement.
{"material": "amorphous Ge₃₀Se₄₂Te₂₈", "nominal_atomic_percent": {"Ge": 30.0, "Se": 42.0, "Te": 28.0}, "how_its_cells_were_made": "A learned potential (a NEP) cooled 6 melts of about 100 atoms (starting temperature 1200 K) at 0.7 K/ps, under 0.3 GPa, and another, PET-MAD, annealed them. VASP, in r²SCAN+rVV10 without spin, then relaxed each glass's atoms and volume at 0 K. The melts were cooled under a load, which was chosen to bring six trial glasses near their measured densities. So fast a quench leaves more disorder than a real glass has, and the composition may really crystallise or unmix.", "cell": "Number 6 of 6. One cell's values scatter about the glass's.", "atoms_in_the_cell": {"Ge": 30, "Se": 42, "Te": 28}, "structure": {"method": "A learned potential's quench, last relaxed in r²SCAN+rVV10 by our DFT code.", "cubic_cell_side_angstrom": 14.712, "positions_angstrom": {"Ge": [[11.03, 8.3, 14.68], [13.29, 7.6, 2.12], [9.02, 12.31, 9.11], [3.21, 5.8, 7.23], [8.22, 7.19, 12.52], [11.11, 11.26, 2.1], [4.81, 12.55, 2.45], [13.33, 2.86, 13.06], [14.09, 2.88, 5.18], [1.17, 5.62, 14.11], [7.68, 11.7, 3.71], [1.02, 12.56, 8.48], [12.34, 12.2, 7.97], [10.01, 5.07, 8.11], [6.64, 1.69, 7.25], [8.01, 4.29, 5.3], [10.14, 7.36, 5.75], [14.07, 1.09, 1.88], [13.1, 0.39, 10.3], [9.5, 0.04, 8.91], [14.29, 5.3, 7.21], [2.49, 6.68, 3.63], [5.78, 1.2, 0.45], [4.58, 5.41, 12.97], [6.97, 3.76, 2.41], [3.68, 0.45, 8.98], [10.27, 0.75, 12.55], [6.7, 4.1, 13.38], [3.14, 9.66, 4.33], [7.24, 10.73, 11.14]], "Se": [[9.55, 11.49, 11.28], [13.6, 5.18, 13.45], [2.67, 11.7, 3.15], [10.38, 4.92, 5.51], [8.16, 4.92, 11.67], [13.79, 5.25, 4.88], [12.09, 1.64, 4.85], [6.13, 1.84, 12.89], [10.22, 11.45, 7.22], [11.07, 2.61, 13.85], [9.71, 10.25, 0.46], [12.53, 12.54, 0.69], [3.34, 12.94, 8.06], [9.82, 12.76, 3.45], [10.53, 7.72, 12.44], [0.71, 10.32, 9.33], [4.85, 2.98, 1.77], [12.0, 13.93, 12.0], [8.3, 4.01, 0.49], [6.82, 11.53, 8.88], [1.19, 6.87, 7.91], [6.06, 13.34, 4.34], [8.22, 2.35, 3.92], [13.33, 2.73, 10.68], [14.65, 2.95, 7.51], [4.91, 1.3, 5.66], [9.33, 1.76, 10.55], [2.68, 3.97, 13.26], [13.28, 8.8, 14.63], [3.08, 1.85, 7.04], [8.79, 0.77, 6.73], [6.74, 5.63, 3.84], [1.09, 8.43, 4.43], [10.9, 6.7, 1.7], [8.84, 7.26, 7.71], [4.35, 8.07, 3.04], [6.05, 0.7, 9.27], [6.95, 4.08, 7.43], [11.89, 0.0, 8.2], [0.62, 14.34, 10.05], [2.97, 4.81, 5.08], [7.03, 8.38, 10.8]], "Te": [[1.38, 11.76, 13.47], [2.97, 1.3, 11.24], [5.67, 12.15, 12.72], [3.66, 4.05, 9.14], [4.65, 7.77, 14.05], [11.76, 2.22, 2.39], [7.62, 9.91, 5.55], [7.3, 7.47, 0.18], [1.17, 1.73, 3.68], [13.1, 10.94, 10.17], [4.44, 6.32, 10.56], [3.87, 9.99, 6.83], [6.53, 10.83, 1.53], [0.31, 1.23, 14.14], [7.98, 0.16, 1.43], [12.4, 6.49, 8.58], [1.87, 9.7, 0.5], [12.48, 8.38, 6.32], [14.27, 12.52, 6.29], [1.73, 7.92, 13.0], [12.75, 9.91, 3.62], [8.77, 13.73, 13.84], [1.38, 5.05, 1.94], [3.86, 14.14, 0.55], [3.25, 11.29, 11.53], [14.16, 13.31, 2.48], [9.1, 8.45, 3.66], [5.11, 7.6, 7.07]]}}, "density": {"method": "The volume that VASP's r²SCAN+rVV10 gave after the learned potential's quench.", "known_error": "It was about 4% under the measured density in 32 chalcogenide glasses and films.", "g_per_cm3": 4.73}, "thermal_conductivity": {"method": "Calculated by the harmonic theory of Allen and Feldman, in r²SCAN+rVV10 without spin, by our plane-wave PAW DFT code. That relaxed the cell's atoms again at its volume, to 0.003 eV/Å, and found its force constants by perturbation theory, at 300 eV and Γ. They were interpolated to 4×4×4 wavevectors, with the long-ranged forces of the Born charges. A mode's diffusivity sums its couplings to the others by the heat flux, and we gave that sum's delta function a Gaussian's standard deviation of 0.35 meV, which is four spacings of the lower half of the modes. The modes have Bose–Einstein statistics, and the structure is frozen at every temperature. Anharmonicity, the long free paths of sound waves, any electrons' heat and a film's interfaces are left out.", "known_error": "It usually reads low, and it failed its check on changes. For about 35 chalcogenide glasses and films at room temperature, it gave a median of about 0.75 of the measured value, and 0.6 to 1.15 for eight in ten. Most bulk selenides read about 0.7, as did Ge₂Sb₂Te₅, the best-measured film, while one laboratory's films and two Te-rich glasses mostly read high. It followed the changes among bulk Ge–Ga–Se glasses, but among like tellurides it did worse than assuming none. Other temperatures are unchecked, and many such glasses soften or crystallise below 600 K.", "cautions": ["Some of these results are doubtful; see the notes after them."], "at_300_k_w_per_m_k": 0.136, "along_x_y_and_z_at_300_k_w_per_m_k": [0.151, 0.146, 0.111], "by_temperature_w_per_m_k": {"100 K": 0.123, "150 K": 0.13, "200 K": 0.133, "250 K": 0.135, "300 K": 0.136, "400 K": 0.137, "500 K": 0.137, "600 K": 0.137}, "notes_on_the_results": {"cautions": ["In this cell, some interpolated modes away from Γ are imaginary, and are left out."]}}, "dielectric_response": {"method": "Perturbation theory in r²SCAN+rVV10 by our DFT code, on one shifted k-point, with the ions' part from the harmonic modes at Γ. One soft mode can dominate that part in a cell.", "known_error": "These weren't checked against measurements, and defect levels in a quenched cell's gap can inflate them. In 99 chalcogenide cells the electronic constant was a median 6% above that of a method in VASP, and the static one 9%. In this cell, the program warned that the k-points may be too few for this response.", "electronic_dielectric_constant": 9.5, "static_dielectric_constant": 20.4, "mean_born_charges_e": {"Ge": 2.33, "Se": -1.36, "Te": -0.45}}, "run_times": ["r²SCAN+rVV10 relaxation, perturbation theory with a field and Allen–Feldman sums in our DFT code (100 atoms): 1,175 s on 16 vCPUs (AMD EPYC)."]}